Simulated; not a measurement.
{"formula": "C10H14ClN5O4", "space_group": "P2_1/m", "property": "refractive index and optical absorption", "method": {"name": "r²SCAN+rVV10 by independent particles, moved to HSE06's gap, without excitons, local fields, phonons or spin–orbit coupling", "program": "dft", "known_error": "In our tests on three crystals of molecules or rare-gas atoms the refractive index was 6 to 9% too high, partly because their relaxed cells are denser than the measured ones."}, "notes": ["Local fields, which are strong in a molecule or a molecular ion, would lower the index most along its bonds, and can halve the birefringence, though they hardly changed a carbonate's.", "The onsets rest on HSE06's gap, which is too narrow in such crystals, and leave out excitons, which lower a real edge and so take back much of that error, or reverse it. In our two tests, that gap lay 0.3 and 0.4 eV above the measured edge of absorption.", "Coordinates of k are in the reciprocal axes of the conventional cell.", "The remaining notes are on the crystal's structure and ground state.", "In a crystal of molecules, the gap in r²SCAN+rVV10 was typically 35 to 45% narrower than by G₀W₀ in our tests."], "values": {"refractive_index_at_long_wavelengths": 1.75, "electronic_permittivity": 3.05, "refractive_index_at_589_nm": 1.8, "refractive_index_at_589_nm_by_polarisation": {"at 54° from c": 1.54, "along b": 1.88, "at 34° from a": 1.95}, "birefringence_at_long_wavelengths": 0.348, "birefringence_at_589_nm": 0.411, "abbe_number": 18, "onset_of_direct_absorption_at_1_per_μm_eV": 4.02, "onset_above_band_gap_eV": 0.08, "onset_of_direct_absorption_at_10_per_μm_eV": 4.02, "direct_absorption_at_589_nm_per_μm": 0, "efficiency_of_an_ideal_solar_cell_0.5_μm_thick_by_direct_absorption_percent": 0.0}, "structure": {"cell": {"a": 5.051, "b": 22.676, "c": 5.728, "beta": 109.98}, "sites": [["C", "4f", 0.0748, 0.0194, 0.4461], ["C", "4f", 0.2722, 0.0991, 0.3603], ["C", "4f", 0.2146, 0.6423, 0.1249], ["C", "4f", 0.3254, 0.0532, 0.2283], ["C", "4f", 0.327, 0.695, 0.0246], ["H", "2e", 0.7777, 0.25, 0.7357], ["H", "2e", 1.0115, 0.25, 1.029], ["H", "4f", 0.043, 0.1039, 0.6142], ["H", "4f", 0.2213, 0.539, 0.2109], ["H", "4f", 0.3263, 0.1455, 0.3671], ["H", "4f", 0.2772, 0.6916, 0.824], ["H", "4f", 0.4393, 0.0531, 0.0995], ["H", "4f", 0.4444, 0.197, 0.8873], ["O", "4f", 0.0455, 0.6521, 0.2376], ["O", "4f", 0.3045, 0.5925, 0.0886], ["N", "2e", 0.7984, 0.25, 0.9207], ["N", "4f", 0.116, 0.0772, 0.4936], ["N", "4f", 0.2011, 0.0041, 0.2836], ["Cl", "2e", 0.3396, 0.25, 0.3822]], "relaxed_in": "r²SCAN+rVV10", "starting_structure": "a measured one from the Crystallography Open Database"}, "ground_state": {"method": "r²SCAN+rVV10", "program": "dft", "energy_above_hull_meV_per_atom": 163, "magnetic_order": "none"}, "notes_on_the_results": {"notes": ["Every transition is moved up by 0.76 eV, which makes the least direct gap 4.02 eV, as in HSE06. The band gap in HSE06 is 3.93 eV, and without phonons nothing is absorbed between the two.", "The transition across r²SCAN+rVV10's least direct gap, at the zone-boundary point k = (0, 0, 0.5), is allowed: its Kane energy 2|p|²/m is 1.34 eV, as a mean over polarisations. Several states lie at each end, and the Kane energy is summed over those at one end.", "Some polarisation reaches 1 per μm at 4.02 eV, and each has done so by 4.80 eV. But they don't all reach it at once until 5.30 eV.", "Up to 11 eV, the mean ε₂, smoothed by 0.1 eV, has 6 peaks, of which the lowest in energy and the most prominent are 6.5 at 4.1 eV, 1.7 at 6.9 eV, 2.1 at 8.0 eV and 2.5 at 10.2 eV.", "The remaining notes are on the crystal's structure and ground state.", "Its volume ends 7% smaller than in the measured structure from which it began. The calculation leaves out thermal and zero-point expansion."]}, "run_times": {"this_property": ["HSE06 single point with band energies (68 atoms, 12 k-points, bands at 6 k-points): 18 s on 32 vCPUs (AMD EPYC).", "r²SCAN+rVV10 single point with independent-particle optics (68 atoms, 30 k-points, 266 bands, k·p interpolation between the k-points): 39 s on 16 vCPUs (AMD EPYC).", "r²SCAN+rVV10 single point with independent-particle optics (68 atoms, 30 k-points, 1 k-point for the optics, 93 empty bands): 71 s on 16 vCPUs (Intel Xeon).", "Together these used 39 vCPU-minutes."]}}